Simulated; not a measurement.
{"formula": "CaIrZnGa", "space_group": "C2/m", "property": "Mössbauer parameters", "of": {"nucleus": "193Ir"}, "method": {"name": "r²SCAN", "program": "dft", "known_error": "These runs use's own PAW data, which differ from the ground state's."}, "notes": ["Spin–orbit coupling is left out, which can move the gradients at and beside Ir. In our tests it moved some heavy elements' by next to nothing, and Bi's in Bi₂Se₃ by over half.", "The line was fitted to shifts from −2.26 to +0.26 mm/s, so one outside that range may be further off."], "structure": {"cell": {"a": 10.895, "b": 4.188, "c": 6.63, "beta": 91.59}, "sites": [["Ca", "4i", 0.066, 0, 0.2503], ["Ir", "4i", 0.2174, 0, 0.6995], ["Zn", "4i", 0.3165, 0, 0.0539], ["Ga", "4i", 0.3783, 0, 0.4336]], "relaxed_in": "r²SCAN", "starting_structure": "a calculated one from the Open Quantum Materials Database"}, "values": {"sites": {"Ir": {"isomer_shift_mm_per_s": 0.28, "quadrupole_splitting_mm_per_s": -2.22, "Vzz_1e21_V_per_m2": -13.9, "asymmetry": 0.43, "Vzz_axis": "at 57° to its shortest bond (to Ga)"}}}, "ground_state": {"method": "r²SCAN", "program": "dft", "energy_above_hull_meV_per_atom": 37, "magnetic_order": "none"}, "notes_on_the_results": {"notes": ["The parameters are for atoms at rest. Velocities are for the γ ray of 73 keV. The splitting has the sign of eQVzz, for the ground level's tabulated quadrupole moment Q of +751 mb (Stone, IAEA, INDC(NDS)-0833, 2021).", "By Löwdin's projections in the DFT code, Ir's d orbitals hold 8.31 electrons, and dxy + dx²−y² − (dxz + dyz)/2 − dz² is −0.08, with z along the axis of Vzz. These counts move charge from anions to cations, so they compare only between sites with like neighbours, and to about 0.03 electron. A positive imbalance makes Vzz more positive, but uneven p orbitals, which aren't counted, often outweigh it.", "The isomer shift is against Ir metal, from the density at the nucleus by a straight line that is fitted to the measured shifts of 7 sites. So few sites make the known error itself unsure, and five of them are complex ions, which we calculated in salts of our own choice."]}, "run_times": {"this_property": ["r²SCAN single point with electric field gradients (8 atoms, 2,688 k-points): 38 s on 16 vCPUs (Intel Xeon).", "r²SCAN single point with electric field gradients on a coarser k-mesh as a check (8 atoms, 1,296 k-points): 58 s on 4 vCPUs (Intel Xeon).", "r²SCAN single point (8 atoms, 600 k-points): 13 s on 16 vCPUs (AMD EPYC).", "Together these used 17 vCPU-minutes."]}}